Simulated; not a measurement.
{"film": "amorphous Ga–Zn oxide (Ga:Zn = 1:5)", "defect": "an oxygen vacancy", "method": "Plane-wave PAW DFT in VASP 6.6.1, with the potentials In_d, Ga_d_GW, Zn, O and H, at 450 eV, in a periodic amorphous cell of about 72 metal atoms, made self-consistent at the one k-point (¼, ¼, ¼). Each run begins with a rough one in PBEsol, which in a charged cell gives a BRMIX warning, as it starts from neutral atoms. Every run is a single point at a structure that r²SCAN relaxed in our DFT code, in a cell that a learned potential had quenched. A defect's structure is a minimum from a search about one site. It needn't be the lowest there, nor its charge the stable one. The cell has one defect for about 100 O, and a uniform background cancels any charge. Its O are matched to the perfect film's by the least movement, which also names any vacant site, and a distance from the defect is from the nearest of that site and its H. r²SCAN and LAK are meta-GGAs, and HSE06 is a screened hybrid. A quadrupole coupling, as NMR sees it, is C_Q = eQV_zz/h, where V_zz is the largest principal value in size of the electric field gradient at the nucleus, with the atoms at rest and no spin. η is that tensor's asymmetry, from 0 to 1, and near 1 the sign of C_Q means little. Q is 2.85783 for ²H, −25.58 for ¹⁷O, 772 for ¹¹⁵In, 107 for ⁷¹Ga and 122 for ⁶⁷Zn, in mb (Pyykkö, Mol. Phys. 116, 1328, 2018), the last good to 8%. The cores are frozen, so their polarisation is left out. The atoms described are any H, any hydroxyl's O, the nearest metal to any H on metal and, where electrons are trapped, the nearby metal or pair of metals whose spheres gain most s electrons in r²SCAN. Beside an H, those must also match the metals that hold the electrons in our DFT code. If that leaves no O or no metal, the most changed one is added, which is that within 4 Å whose 1s level the defect moves most, up or down. In, Ga and Zn count as bonded to O within 2.65, 2.35 and 2.5 Å, and to H within 2.45, 2.2 and 2.25, and H to O within 1.3.", "film's_making": "The film is modelled by 7 cubic, periodic and stoichiometric cells of 150 atoms, with no surface and no hydrogen of their own. A learned potential cooled each from a melt, at 30 K/ps from 1,900 to 700 K, at no pressure. Most compositions were cooled more slowly, but those like this one then tend to crystallise. 1 more of this film's cells was dropped for beginning to crystallise. r²SCAN relaxed the cells to zero pressure, though a cube keeps a shear stress of about 1 GPa, and aged them: it put a vacancy (neutral, and +2) or a proton at each O, or a hydride beside each metal atom, relaxed, undid that and relaxed again, and kept any form that was over 0.04 eV lower with no O–O or metal–metal bond. A wider search can still find lower ones. A sputtered or ALD film isn't made so, and its structure may differ.", "known_errors": "Against PySCF's r²SCAN with all electrons in 11 small molecules, the gradients at In, Ga and Zn were on average 10 to 12% too small with the usual potentials, and 2 to 4% with semicore ones, which free the next s and p shells. With either they were about 4% too small at O, and 3% too large at H. In four cells of amorphous InGaZnO₄, semicore potentials raised In's by 10%, Ga's by 9% and Zn's by 4%. No value here is corrected for that. In five defects' cells with the usual potentials, a cutoff of 600 eV or four k-points moved an element's in r²SCAN by under 1% on average. No larger cell was tried, and no second code has repeated a film.", "lab_check": "Against seven measured couplings of Zn, Ga and O in crystalline oxides and hydroxides, r²SCAN's median miss was 20%, which misses our bar of 15%, LAK's 20% and HSE06's 18%. r²SCAN's were 20 to 26% too small at three Ga, 43% at the one Zn, and up to 17% too large at three O. With semicore potentials, which we tried afterwards, its median miss was 18%. We found none at In or H, or in a film.", "series": "Quadrupole couplings: oxygen vacancies in amorphous Ga–Zn oxide (Ga:Zn = 1:5)", "cell": {"name": "cell 4, site 130", "atoms_with_no_defect": "Ga12 Zn60 O78", "side_Å": 12.46, "film's_density_g/cm³": 5.27}, "charge": "0", "metals_about_the_vacant_site_in_the_perfect_film": "GaZn3", "atoms_within_4_Å_of_the_defect_or_described_below,_by_their_numbers_in_this_cell,_xyz_in_Å": "the vacant site: 0.00 0.00 0.00; Zn 18: -0.19 -0.26 -1.55; Ga 6: -0.95 -1.18 0.55; O 81: 0.59 -1.68 1.53; Zn 52: 2.19 -0.82 0.35; Zn 70: -0.38 2.34 0.58; O 106: 2.58 0.40 -1.11; O 100: 0.45 1.13 -2.74; O 131: -0.26 -1.91 -2.48; O 114: -2.19 -1.08 1.98; Ga 8: 1.77 1.97 -1.71; O 109: 1.23 2.92 -0.24; O 134: -2.22 2.30 -0.01; O 82: -0.43 1.97 2.48; O 119: -1.87 -2.79 0.10; O 74: 2.75 -0.32 2.14; O 87: 2.19 -2.76 -0.43; Ga 11: 1.59 -1.43 3.13; Zn 17: -3.66 -0.06 1.40; Zn 56: 1.04 -3.23 -2.04; Zn 54: 1.44 -3.53 1.15", "nuclei": [{"nucleus": "¹⁷O of atom 74", "is": "the most changed O within 4 Å", "neighbours_(and_how_many_O_each_metal_has)": "Zn at 1.89 Å (4 O), Ga at 1.90 Å (5 O), Zn at 1.94 Å (4 O)", "from_the_defect_Å": 3.5, "in_the_perfect_film": "Ga at 1.85 Å (4 O), Zn at 1.93 Å (4 O), Zn at 1.93 Å (4 O)", "moved_from_there_Å": 0.12, "in_the_perfect_film_in_r²SCAN": {"C_Q_MHz": 4.31, "η": 0.43}, "C_Q_MHz": {"r²SCAN": 3.71, "LAK": 3.4, "HSE06": 3.85}, "η": {"r²SCAN": 0.37, "LAK": 0.38, "HSE06": 0.35}}, {"nucleus": "⁷¹Ga of atom 6", "is": "a metal with a share of the trapped electrons", "neighbours": "O at 1.89, 1.90 and 1.90 Å; nearest metal Zn at 2.42 Å", "from_the_defect_Å": 1.62, "in_the_perfect_film": "O at 1.83, 1.84, 1.85 and 1.86 Å; nearest metal Zn at 2.84 Å", "moved_from_there_Å": 0.38, "s_electrons_gained_in_r²SCAN": 0.1, "in_the_perfect_film_in_r²SCAN": {"C_Q_MHz": -16.8, "η": 0.68}, "C_Q_MHz": {"r²SCAN": -22.7, "LAK": -23.7, "HSE06": -23.9}, "η": {"r²SCAN": 0.64, "LAK": 0.6, "HSE06": 0.61}}, {"nucleus": "⁶⁷Zn of atom 18", "is": "a metal with a share of the trapped electrons", "neighbours": "O at 1.90 and 1.94 Å; nearest metal Ga at 2.42 Å", "from_the_defect_Å": 1.59, "in_the_perfect_film": "O at 1.84, 1.88, 1.96 and 2.46 Å; nearest metal Ga at 2.85 Å", "moved_from_there_Å": 0.53, "s_electrons_gained_in_r²SCAN": 0.07, "in_the_perfect_film_in_r²SCAN": {"C_Q_MHz": 47.1, "η": 0.47}, "C_Q_MHz": {"r²SCAN": 47.4, "LAK": 48.2, "HSE06": 48.7}, "η": {"r²SCAN": 0.06, "LAK": 0.08, "HSE06": 0.09}}], "other_atoms_within_4_Å": {"columns": "the atom (and its neighbours), its distance from the defect in Å, C_Q in MHz in the perfect film in r²SCAN, the same here in r²SCAN, LAK and HSE06, and η here in r²SCAN", "rows": ["O 81 (Ga2Zn2, was Ga2Zn) 2.35 -4.66 -3.37 -3.20 -3.52 0.54", "Zn 52 (4 O) 2.36 -20.6 32.1 32.8 32.4 0.40", "Zn 70 (3 O, was 4 O) 2.44 12.5 46.3 47.2 46.7 0.26", "O 106 (GaZn2, was GaZn3) 2.84 4.00 5.57 5.18 5.77 0.40", "O 100 (Ga2Zn) 3.00 4.83 5.69 5.26 5.88 0.49", "O 131 (Zn3) 3.14 3.21 4.00 3.76 4.12 0.50", "O 114 (GaZn3) 3.14 3.90 3.85 3.69 3.94 0.52", "Ga 8 (4 O) 3.16 18.2 15.1 15.0 15.6 0.29", "O 109 (GaZn2) 3.18 5.66 5.98 5.49 6.21 0.15", "O 134 (GaZn2) 3.19 4.09 4.13 3.84 4.27 0.55", "O 82 (Zn4) 3.20 -1.54 -1.95 -1.79 -2.06 0.64", "O 119 (Ga2Zn) 3.36 5.03 4.71 4.32 4.94 0.44", "O 87 (Zn4) 3.55 -1.56 2.02 1.95 2.06 0.55", "Ga 11 (5 O, was 4 O) 3.79 9.6 7.8 8.0 8.0 0.56", "Zn 17 (3 O) 3.92 57.6 57.9 58.8 58.4 0.15", "Zn 56 (4 O) 3.96 -13.4 -13.2 -13.4 -14.0 0.52", "Zn 54 (4 O, was 3 O) 3.98 40.3 -39.6 -39.7 -41.9 0.74"]}, "run_times": ["r²SCAN ground state, with core levels and field gradients, in VASP, 2 runs (149 to 150 atoms): 427 to 489 s each on 16 vCPUs (AMD EPYC, Intel Xeon).", "LAK ground state, with core levels and field gradients, in VASP (149 atoms): 505 s on 16 vCPUs (Intel Xeon).", "HSE06 ground state, with core levels and field gradients, in VASP (149 atoms): 3,540 s on 16 vCPUs (Intel Xeon)."]}